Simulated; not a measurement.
{"formula": "CsRbKSb", "space_group": "P-3m1", "property": "Mössbauer parameters", "of": {"nucleus": "121Sb"}, "method": {"name": "r²SCAN+rVV10", "program": "dft", "known_error": "In our tests its isomer shifts missed 16 measured ones by 0.5 mm/s on average, and its quadrupole couplings missed 83 measured ones of various elements, three of them Sb's, by 10% in the median."}, "notes": ["The parameters are for atoms at rest. Velocities are for the γ ray of 37.13 keV. The coupling is eQVzz, for the ground level's tabulated quadrupole moment Q of −543 mb (Stone, IAEA, INDC(NDS)-0833, 2021).", "The isomer shift is against InSb, from the density at the nucleus by a straight line that is fitted to the measured shifts of 16 sites. In our tests that line put InSb itself at +0.47 mm/s, and not at zero. How well it ranks similar crystals hasn't been tested.", "Spin–orbit coupling is left out, which can move the gradients at and beside Sb. In our tests it moved some heavy elements' by next to nothing, and Bi's in Bi₂Se₃ by over half.", "The remaining notes are on the crystal's structure and ground state.", "Without spin–orbit coupling, a narrow gap in r²SCAN+rVV10 of a compound of Sb, Te, Hg or Tl can be too wide as well as too narrow."], "caution": "The crystal's structure or ground state is in some doubt; see the notes after the results.", "structure": {"cell": {"a": 6.154, "c": 11.565}, "sites": [["Cs", "2d", "1/3", "2/3", 0.0863], ["Rb", "2d", "1/3", "2/3", 0.4174], ["K", "2c", 0, 0, 0.2638], ["Sb", "2d", "1/3", "2/3", 0.7416]], "relaxed_in": "r²SCAN+rVV10", "starting_structure": "a calculated one from the Open Quantum Materials Database"}, "values": {"sites": {"Sb": {"isomer_shift_mm_per_s": 0.87, "quadrupole_coupling_mm_per_s": -0.86, "Vzz_1e21_V_per_m2": 1.95, "asymmetry": 0, "Vzz_axis": "along c (towards a neighbouring Rb)"}}}, "ground_state": {"method": "r²SCAN+rVV10", "program": "dft", "energy_above_hull_meV_per_atom": 23, "magnetic_order": "none"}, "notes_on_the_results": {"notes": ["By Löwdin's projections, Sb's valence shell holds 1.72 s and 4.46 p electrons, of which the p orbital along the axis of Vzz holds 1.47 electrons, and the two across it 1.49 each on average. These counts move charge from anions to cations, so they compare only between sites with like neighbours, and to about 0.03 electron. In our tests an imbalance of under 0.2 electron followed the gradient poorly. In a few test crystals an s electron was worth about −19 mm/s of shift, and a p electron +1.", "The remaining notes are on the crystal's structure and ground state.", "Another structure of this formula, one from Alexandria in space group F-43m, lies 21 meV per atom below the crystal."]}, "run_times": {"this_property": ["r²SCAN+rVV10 single point with electric field gradients (8 atoms, 144 k-points): 29 s on 4 vCPUs (Intel Xeon).", "r²SCAN+rVV10 single point (8 atoms, 144 k-points): 37 s on 4 vCPUs (Intel Xeon).", "Together these used 4.4 vCPU-minutes."]}}